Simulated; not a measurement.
{"formula": "PrBC", "space_group": "P2_12_12_1", "property": "electric field gradients and quadrupole couplings", "method": {"name": "r²SCAN", "program": "our DFT code", "known_error": "In our tests on 74 crystals, 83 quadrupole couplings of various elements lay typically 10% from the measured ones, and within 25% four times in five, though small ones can be far off."}, "notes": ["The gradients are for atoms at rest. Vzz is the tensor's principal value of largest size. A coupling is the size of eQVzz/h, for the isotope's tabulated quadrupole moment Q (Stone, IAEA, INDC(NDS)-0833, 2021). A site's number counts its element's sites in the structure's order.", "In our tests on five metals of lanthanides with 4f in the core, each relaxed in both codes, our DFT code's and VASP's gradients at atoms other than the lanthanide and Pt differed by up to a quarter, and small ones and their asymmetries by more.", "Any hyperfine field from the 4f moments of Pr is left out.", "The remaining notes are on the crystal's structure and ground state.", "Pr is calculated as trivalent, with its 4f electrons held in the core, so their moment and levels are left out. Its PAW file is pslibrary's, regenerated with an added f projector that was set by agreement with VASP."], "values": {"sites": {"Pr1": {"Vzz_1e21_V_per_m2": null}, "Pr2": {"Vzz_1e21_V_per_m2": null}, "Pr3": {"Vzz_1e21_V_per_m2": null}, "Pr4": {"Vzz_1e21_V_per_m2": null}, "Pr5": {"Vzz_1e21_V_per_m2": null}, "B1": {"Vzz_1e21_V_per_m2": -2.06, "asymmetry": 0.32, "Vzz_axis": "at 13° to its shortest bond (to C)", "isotope": "11B", "quadrupole_coupling_size_MHz": 2.02, "highest_NQR_line_MHz": 1.03}, "B2": {"Vzz_1e21_V_per_m2": -1.66, "asymmetry": 0.23, "Vzz_axis": "towards a neighbouring C", "isotope": "11B", "quadrupole_coupling_size_MHz": 1.63, "highest_NQR_line_MHz": 0.821}, "B3": {"Vzz_1e21_V_per_m2": -2.51, "asymmetry": 0.26, "Vzz_axis": "towards a neighbouring C", "isotope": "11B", "quadrupole_coupling_size_MHz": 2.46, "highest_NQR_line_MHz": 1.25}, "B4": {"Vzz_1e21_V_per_m2": -1.83, "asymmetry": 0.33, "Vzz_axis": "towards a neighbouring C", "isotope": "11B", "quadrupole_coupling_size_MHz": 1.8, "highest_NQR_line_MHz": 0.916}, "B5": {"Vzz_1e21_V_per_m2": -2.48, "asymmetry": 0.22, "Vzz_axis": "towards a neighbouring C", "isotope": "11B", "quadrupole_coupling_size_MHz": 2.44, "highest_NQR_line_MHz": 1.23}, "C1": {"Vzz_1e21_V_per_m2": -2.33, "asymmetry": 0.28}, "C2": {"Vzz_1e21_V_per_m2": -1.68, "asymmetry": 0.34}, "C3": {"Vzz_1e21_V_per_m2": -2.18, "asymmetry": 0.17}, "C4": {"Vzz_1e21_V_per_m2": -1.95, "asymmetry": 0.54}, "C5": {"Vzz_1e21_V_per_m2": -2.41, "asymmetry": 0.32}}}, "structure": {"cell": {"a": 8.546, "b": 8.594, "c": 12.34}, "sites": [["Pr", "4a", 0.0505, 0.0965, 0.141], ["Pr", "4a", 0.0623, 0.6977, 0.6325], ["Pr", "4a", 0.1599, 0.5941, 0.9042], ["Pr", "4a", 0.1597, 0.9914, 0.4212], ["Pr", "4a", 0.2447, 0.29, 0.6751], ["B", "4a", 0.0184, 0.8884, 0.9596], ["B", "4a", 0.0599, 0.2985, 0.3214], ["B", "4a", 0.0947, 0.974, 0.7411], ["B", "4a", 0.1158, 0.3958, 0.2139], ["B", "4a", 0.1822, 0.3102, 0.9931], ["C", "4a", 0.0224, 0.306, 0.4389], ["C", "4a", 0.0565, 0.89, 0.8426], ["C", "4a", 0.1435, 0.9977, 0.6288], ["C", "4a", 0.145, 0.3944, 0.0945], ["C", "4a", 0.246, 0.2988, 0.8837]], "relaxed_in": "r²SCAN", "starting_structure": "a calculated one from the Materials Project"}, "ground_state": {"method": "r²SCAN", "program": "our DFT code", "energy_above_hull_meV_per_atom": 0, "magnetic_order_without_4f_moments": "none"}, "notes_on_the_results": {"notes": ["In 10²¹ V/m², Vzz comes out as +12.3 (asymmetry 0.39) at Pr1, +16.5 (asymmetry 0.03) at Pr2, +14.3 (asymmetry 0.32) at Pr3, −2.25 (asymmetry 0.63) at Pr4 and +6.99 (asymmetry 0.54) at Pr5. That isn't given as a value, since the 4f electrons are frozen as a round shell, which leaves out their own gradient.", "By Löwdin's projections, B1's p orbital along the axis of Vzz holds 0.89 electrons, and the two across it 0.80 each on average; B3's p orbital along the axis of Vzz holds 0.91 electrons, and the two across it 0.77 each on average; B5's p orbital along the axis of Vzz holds 0.90 electrons, and the two across it 0.77 each on average. These counts move charge from anions to cations, so they compare only between sites with like neighbours, and to about 0.03 electron. In our tests an imbalance of under 0.2 electron followed the gradient poorly.", "At C1, C2, C3, C4 and C5, a coarser mesh of k-points may change the gradient by up to a quarter, or by 0.04 × 10²¹ V/m² where it is small."]}, "run_times": {"this_property": ["Our DFT code, r²SCAN single point with electric field gradients, 2 runs (60 atoms): 46 s (72 k-points) and 1.9 min (120 k-points) on 16 vCPUs (AMD EPYC).", "Our DFT code, r²SCAN single point (60 atoms, 96 k-points): 1.7 min on 16 vCPUs (AMD EPYC).", "Together these used 70 vCPU-minutes."]}}